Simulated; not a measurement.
{"formula": "V3Te4Se2", "space_group": "C2/m", "property": "orbital make-up of the electronic states", "method": {"name": "r²SCAN+rVV10, with Löwdin's projections of the states", "program": "our DFT code", "known_error": "In our tests on 61 crystals, our DFT code and VASP agreed within 0.05 eV on a centre and 1 point on a share nine times in ten, but another choice of orbitals often changes a share by 10 to 60% of itself, and typically moves a centre by 0.1 eV, or by 0.3 for an early metal's d and 0.7 for a metal's p."}, "notes": ["Our DFT code projects the states on free atoms' orbitals, made orthogonal by Löwdin's method, and our own script averages over energy, so counts and shares are approximate.", "A shell's centre is the mean energy of the middle 80% of its filled states, over all its element's atoms, and its marks are the means around their 10% and 90% points. Its count includes its share of the bonds, so a formally empty shell has one too.", "Energies are from the Fermi level, and states are counted down to −17 eV. A shell may have gaps between its marks, so its centre is a mean and needn't be a level. Weight in a distant band can pull a mark far out, and the centre too.", "Densities of states are of both spins, and are converged to about 5%, except beside narrow peaks and in dips. Those at the Fermi level are averaged over about 0.1 eV, so beside a steep edge they take in its tail.", "The rest of the states lies in shells that aren't named, such as most elements' outer s, or in no orbital, as between the atoms. Most metals' empty p shells aren't projected on, so their neighbours' counts and shares take in part of that weight.", "These states are calculated without spin–orbit coupling, which would split Se 4p and Te 5p.", "The remaining notes are on the crystal's structure and ground state.", "Without a U, r²SCAN+rVV10 can turn an insulating sulfide or selenide with moments into a metal, as r²SCAN did GaV₄S₈ in our tests, though most such metals had no gap in HSE06 either.", "r²SCAN+rVV10 can give a metal moments that are too large, or that the real one lacks, and can choose the wrong order.", "r²SCAN's large moments on V made several metals' volumes over 5% too large in our tests."], "caution": "The crystal's structure or ground state is in some doubt; see the notes after the results.", "structure": {"cell": {"a": 14.376, "b": 3.684, "c": 8.616, "beta": 105.41}, "sites": [["V", "2a", 0, 0, 0], ["V", "4i", 0.3606, 0, 0.7036], ["Te", "4i", 0.2913, 0, 0.3713], ["Te", "4i", 0.3598, 0, 0.0028], ["Se", "4i", 0.027, 0, 0.3031]], "relaxed_in": "r²SCAN+rVV10", "starting_structure": "a calculated one, made by putting other elements into a structure from the Materials Project or the Crystallography Open Database and relaxing it with the learned potential PET-OMat"}, "values": {"filled_shells": {"V 3d": {"electrons_per_atom": 3.9, "centre_eV": -1.78, "lower_mark_eV": -4.6, "upper_mark_eV": -0.3}, "Te 5s": {"electrons_per_atom": 1.9, "centre_eV": -11.22, "lower_mark_eV": -12.2, "upper_mark_eV": -8.2}, "Te 5p": {"electrons_per_atom": 4.3, "centre_eV": -2.87, "lower_mark_eV": -4.9, "upper_mark_eV": -0.9}, "Se 4p": {"electrons_per_atom": 4.5, "centre_eV": -3.16, "lower_mark_eV": -4.8, "upper_mark_eV": -1.5}}, "states_at_the_fermi_level_per_eV_per_atom": 0.35, "mean_states_per_eV_per_atom_in_ranges_from_the_fermi_level": {"−1.5 to 0 eV": 0.69, "−0.3 to 0 eV": 0.67, "0 to 0.3 eV": 0.34, "0 to 1.5 eV": 0.57}, "shares_at_the_fermi_level_percent": {"V 3d": 50, "Te 5p": 39, "Se 4p": 7, "Te 5s": 1, "the rest": 3}, "states_at_the_fermi_level_per_eV_per_atom_of_its_element": {"V 3d": 0.52, "Te 5s": 0.01, "Te 5p": 0.3, "Se 4p": 0.11}}, "ground_state": {"method": "r²SCAN+rVV10", "program": "our DFT code", "energy_above_hull_meV_per_atom": 95, "magnetic_order": "ferromagnetic", "kind_of_order_is_decided_in_this_method": false}, "notes_on_the_results": {"notes": ["Within 1.5 eV of the Fermi level the density of states, per eV and atom and averaged over about 0.1 eV, is highest (0.92) at the lower end of that range. Within 1.5 eV of the Fermi level it is lowest (0.32) at +0.10 eV.", "The remaining notes are on the crystal's structure and ground state.", "The magnetic order is undecided, since the lowest states are too close to rank with confidence."]}, "run_times": {"this_property": ["Our DFT code, r²SCAN+rVV10 single point with density of states (9 atoms, 500 k-points, 2,592-point k-mesh for the density of states, spin-polarised): 2.5 min on 16 vCPUs (AMD EPYC)."]}}